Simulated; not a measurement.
{"formula": "Mg8RhIr2", "space_group": "Immm", "property": "optical response and colour of a metal", "method": {"name": "r²SCAN", "program": "dft", "known_error": "In our tests on 21 metals, its reflectance near 633 nm missed the measured one by 4 percentage points in the median, but by 19 to 28 in copper, TiN and AuAl₂, and in an earlier test by 38 in VN."}, "notes": ["The spectrum is that of independent particles, without local fields or spin–orbit coupling. The free electrons' damping isn't calculated, but taken as 0.1 eV. The transitions between bands are smeared by 0.1 eV, and their lifetimes, which would smooth peaks and dips, are left out.", "A reflectance is a flat surface's at normal incidence, and the colour is that of its mirror reflection in daylight. They and ε are means over polarisations. The film is free-standing and has that mean ε, and the sunlight is AM1.5G. The sphere is far smaller than the wavelength, and a value for a range is a mean over photon energy. The dip is the lowest clear local minimum from 390 to 750 nm, and its place is only rough.", "The lowest plasmon is taken as the first energy at which ε₁ rises through zero with an ε₂ under 2, or under 5 if that zero is sharp. The strongest peak of energy loss can lie far higher. Over 8 eV ε₁ often grazes zero, so the plasmon can be many eV wide, and another zero could have counted. Its energy hasn't been tested against measurement."], "values": {"unscreened_plasma_energy_of_free_electrons_eV": 4.41, "least_unscreened_plasma_energy_over_polarisations_eV": 3.37, "polarisation_of_plasmon_and_onset": "along a", "lowest_plasmon_eV": 13.07, "interband_onset_eV": null, "reflectance_percent": {"450 nm": 51, "550 nm": 59, "633 nm": 61, "650 nm": 61}, "permittivity_at_633_nm": {"ε1": -6.4, "ε2": 20}, "dip_in_reflectance": {"wavelength_nm": 410, "reflectance_percent": 47}, "interband_ε2": {"0.5 eV": 64, "0.75 eV": 41, "1 eV": 30, "1.25 eV": 25, "1.5 eV": 22, "2 eV": 19, "3 eV": 11, "5 eV": 3.7}, "plasmonic_quality_−ε1/ε2_at_633_nm": 0.32, "colour_CIELAB": {"L*": 81, "a*": -2, "b*": 7, "C*": 7}, "sunlight_absorbed_by_an_opaque_piece_percent": 38, "daylight_through_a_10_nm_film_percent": 26, "width_of_hyperbolic_range_eV": 0.0, "absorption_of_a_small_sphere_in_water_um2_per_um3": {"400 to 700 nm": 20, "700 to 1350 nm": 5.6}, "mean_interband_ε2_from_800_to_2500_nm": 34}, "structure": {"cell": {"a": 4.354, "b": 7.193, "c": 12.293}, "sites": [["Mg", "4g", 0, 0.3116, 0], ["Mg", "4i", 0, 0, 0.1452], ["Mg", "8l", 0, 0.2169, 0.3434], ["Rh", "2b", 0, 0.5, 0.5], ["Ir", "4j", 0.5, 0, 0.3042]], "relaxed_in": "r²SCAN", "starting_structure": "a calculated one from the Alexandria database"}, "ground_state": {"method": "r²SCAN", "program": "dft", "energy_above_hull_meV_per_atom": 40, "magnetic_order": "none"}, "notes_on_the_results": {"notes": ["The free electrons' plasma energy is 4.41 eV (5.1 along a, 4.6 along b and 3.4 along c). The plasmon is given for light polarised along a, where the crystal conducts best. That polarisation's ε₁ first rises through zero at 5.95 eV, but with an ε₂ of 3.4 that is too damped to count as a plasmon. With such a loss a zero counts only if its width is under a fifth of its energy, and this one's width is 4.47 eV. The lowest zero that is sharp, or has little loss, is the plasmon at 13.07 eV.", "Up to 8 eV, the mean ε₂ of the transitions between bands has a local peak of 3.9 at 6.4 eV. For light polarised along a, the ε₂ of the transitions between bands is already over 1 at 0.3 eV, the lowest energy that is looked at, so no onset is given. A clear window, in which it stays under 1 just above the plasmon, is looked for only where the plasmon lies under 5 eV.", "At 633 nm, depending on the polarisation, it reflects 63% along a, 59% along b and 60% along c, a contrast of 4 points.", "The absorption of a small sphere of it in water has no strong, clear peak between 0.5 and 5 eV, but rises to 138 μm² per μm³ by 5 eV. The sphere's plasmon needs ε₁ near −3.5 and a small ε₂.", "From 1.01 eV to 1.30 eV, ε₁ is negative for one polarisation and positive for another, and that is the widest of several such stretches. But to count as hyperbolic it has to be larger in size than ε₂ in both, and no such range is 0.05 eV wide. Within that stretch it comes nearest at 1.16 eV, where ε is −19 + 23i along a, −14 + 27i along b and 3.0 + 33i along c."]}, "run_times": {"this_property": ["r²SCAN single point with independent-particle optics (11 atoms, 300 k-points, 150-point k-mesh for the optics, 140 bands, k·p interpolation between the k-points): 1.8 min on 4 vCPUs (AMD EPYC)."]}}